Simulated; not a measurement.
{"formula": "Ca5SeS4", "space_group": "C2/m", "property": "point defect", "of": {"defect": "interstitial Ca"}, "method": {"name": "HSE06 supercell at one k-point, with the atoms held where r²SCAN left them after a search in PBEsol, and corrected for its size", "program": "VASP 6.6.1, with our DFT code for the band gap and the permittivities, and pydefect 0.10.1 for the correction"}, "notes": ["Charges from +2 to 0 were calculated, in a supercell of 50 atoms whose images lie 10.0 Å apart. There, at one mean-value k-point, away from Γ, VASP relaxed six defect structures with PBEsol, and then, with r²SCAN, the best at each charge that the defect held. A relaxation stops, often at its first step in the second functional, once it is predicted to gain under 4 meV more in the first or 8 meV in the second, and that gain is counted. One that runs out of steps may have up to 50 meV left. The size correction (after Kumagai and Oba) uses a static permittivity of 10.9 to 11.0 by axis.", "Only its likeliest places were calculated, so a lower one may have been missed. Only the nearest neighbours are listed, so longer bonds may be left out.", "The remaining notes are on the crystal's structure and ground state.", "The gap in r²SCAN is typically 20 to 30% too narrow, by our tests."], "caution": "Some of these results are doubtful; see the notes after them.", "structure": {"cell": {"a": 13.471, "b": 4.06, "c": 9.952, "beta": 119.5}, "sites": [["Ca", "2a", 0, 0, 0], ["Ca", "4i", 0.2022, 0, 0.805], ["Ca", "4i", 0.3968, 0, 0.6038], ["Se", "2c", 0, 0, 0.5], ["S", "4i", 0.2004, 0, 0.298], ["S", "4i", 0.4006, 0, 0.0993]], "relaxed_in": "r²SCAN", "starting_structure": "a calculated one from the Alexandria database"}, "values": {"host_band_gap_eV": 3.23, "stable_charges": [2, 1, 0], "further_charges_may_be_stable": true, "transition_levels": [{"charges": "+2/+1", "above_valence_band_eV": 3.04, "below_conduction_band_eV": 0.19, "kind": "shallow donor"}, {"charges": "+1/0", "above_valence_band_eV": 3.18, "below_conduction_band_eV": 0.05, "kind": "shallow donor"}]}, "ground_state": {"method": "r²SCAN", "program": "our DFT code", "energy_above_hull_meV_per_atom": 6, "magnetic_order": "none"}, "notes_on_the_results": {"notes": ["VASP then ran HSE06 on two of the defect's structures and on the perfect cell, with the atoms held. Those are the states that were stable in r²SCAN or might become so, and the hybrid hasn't tested any other charge. The valence-band top is the perfect cell's highest level, moved by r²SCAN's step from its k-point to the true top, and the gap of 3.2 eV is HSE06's by our DFT code.", "As the Fermi level rises through the gap, the defect's charge goes from +2 to +1, then 0. (+2/+1) is shallow: no deeper state of its electron was found, and a hydrogen-like model with a calculated band mass of 0.42 free-electron masses binds it by roughly 0.19 eV. (+1/0) is shallow: no deeper state of its electron was found, and a hydrogen-like model with a calculated band mass of 0.42 free-electron masses binds it by roughly 0.048 eV. No negative state was found to be stable in the gap.", "Counting from the valence-band top, the study from r²SCAN's energies, in the same gap, has (+2/+1) shallow, about 0.19 eV from the conduction-band bottom by a hydrogen-like model; (+1/0) shallow, about 0.048 eV from the conduction-band bottom by a hydrogen-like model.", "At a charge of +2, it has 2 S at 2.53 Å, 2 Se at 2.62 Å and 4 Ca at 2.90 to 3.02 Å.", "In HSE06 some of the charge is in a band at a charge of +1, so that state is left out.", "No run was made at a negative charge, since the search stops where PBEsol shows no level of the defect's own for more electrons, so such a state isn't ruled out.", "These further numbers aren't settled. A state at a charge of +1 isn't counted, since some of the charge is in a band. If it is counted, then by HSE06's own states, at +2 and +1, (+2/+1) lies 0.41 eV below the conduction-band bottom. The energy of so spread an electron depends on the cell. At its one k-point, the perfect crystal's lowest empty level lies 0.31 eV above the conduction-band bottom, and the electron gains up to 0.11 eV by exchange with itself.", "A shallow level's depth isn't the hybrid's own, since the model takes its mass and permittivity from the study in r²SCAN. HSE06 often makes so wide a gap too narrow, by a few tenths of an eV or, in the widest, by over 2 eV, so levels may lie further from one edge or both than is given, and one just inside the true gap may be missed."], "on_the_method": {"known_error": "This sort of defect wasn't checked systematically, but donors' levels deeper than 0.1 eV were 0.3 eV from measured ones on average, and anion vacancies' 0.5 eV."}}, "run_times": {"this_property": ["Our DFT code, r²SCAN single point (10 atoms, 48 k-points): 5 s on 4 vCPUs (AMD EPYC).", "Our DFT code, HSE06 single point with band energies (10 atoms, 54 k-points, bands at 2 k-points): 95 s on 16 vCPUs (AMD EPYC).", "Our DFT code, r²SCAN single point with band energies (10 atoms, 108 k-points, bands at 4 k-points): 15 s on 4 vCPUs (AMD EPYC).", "Our DFT code, r²SCAN DFPT Γ-point phonons, permittivity and Born charges with their ground state (10 atoms, 48 k-points, further k-points of its own for the field's response): 38 s on 16 vCPUs (AMD EPYC).", "pydefect, finite-size charge corrections, 7 runs: 2 to 3 s each on 4 vCPUs, summing to 15 s.", "Its runs, timed or not, include those on the perfect crystal, and the semilocal search for the defect's structures."]}}